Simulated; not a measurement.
{"formula": "Eu3(BO3)2", "space_group": "C2/c", "property": "Bader charges", "method": {"name": "r²SCAN, with Bader's analysis of the density", "program": "our DFT code", "known_error": "In our tests on over 100 crystals, our DFT code's and VASP's mean charges of an element differed by 0.01 e in the median, and by about 0.3 e at most, in perchlorates, where our DFT code's match a calculation with all the electrons."}, "notes": ["A Bader charge is not an oxidation state: in a salt it's usually smaller, and in an alloy it also counts how the atoms share the space.", "Our own script averages the atoms' charges, and gives any maximum of the density on a bond between two like atoms of a non-metal or metalloid to those atoms.", "The remaining notes are on the crystal's structure and ground state.", "r²SCAN can make the volume of a compound of divalent Eu 5% too small.", "r²SCAN puts europium's filled 4f states too high, so the real gap may be much wider than r²SCAN's.", "r²SCAN can choose the wrong magnetic order, or give one to a crystal that really has none."], "caution": "The crystal's structure or ground state is in some doubt; see the notes after the results.", "values": {"mean_charges_e": {"Eu": 1.59, "B": 2.4, "O": -1.6}, "mean_basin_volumes_Å3": {"Eu": 18.4, "B": 1.6, "O": 14.9}}, "structure": {"cell": {"a": 9.663, "b": 9.057, "c": 6.851, "beta": 99.03}, "sites": [["Eu", "4e", 0, 0.1155, 0.25], ["Eu", "8f", 0.187, 0.4381, 0.0669], ["B", "8f", 0.1375, 0.2432, 0.6261], ["O", "8f", 0.0461, 0.3267, 0.4952], ["O", "8f", 0.1374, 0.0905, 0.6127], ["O", "8f", 0.2353, 0.3124, 0.7663]], "relaxed_in": "r²SCAN", "starting_structure": "a measured one from the Crystallography Open Database"}, "ground_state": {"method": "r²SCAN", "program": "our DFT code", "energy_above_hull_meV_per_atom": 2, "magnetic_order": "ferromagnetic"}, "notes_on_the_results": {"notes": ["The remaining notes are on the crystal's structure and ground state.", "The crystal's relaxation began in space group R-3c with 22 atoms in the primitive cell, and didn't keep that symmetry.", "One compound that might be among its lowest competing phases, Eu₁₂O₃(BO₃)₈ (structure by analogy, space group P-62m, with 47 atoms in its primitive cell), went uncalculated, so the energy above the hull may be too low.", "Going by its formulas, the lowest mixture of competing phases holds more trivalent Eu than the crystal does. r²SCAN binds that ion too weakly, and so puts the crystal too low against that mixture."]}, "run_times": {"this_property": ["Our DFT code, r²SCAN single point with Bader charges (44 atoms, 64 k-points, spin-polarised): 3.3 min on 16 vCPUs (AMD EPYC)."]}}